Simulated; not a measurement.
{"formula": "Y5Ru2", "space_group": "C2/c", "property": "Bader charges", "method": {"name": "r²SCAN, with Bader's analysis of the density", "program": "our DFT code", "known_error": "In our tests on over 100 crystals, our DFT code's and VASP's mean charges of an element differed by 0.01 e in the median, and by about 0.3 e at most, in perchlorates, where our DFT code's match a calculation with all the electrons."}, "notes": ["Sites are numbered by element in the order of the structure's list, and are given only where an element's atoms differ by 0.05 e or more.", "A Bader charge is not an oxidation state: in a salt it's usually smaller, and in an alloy it also counts how the atoms share the space.", "Our own script averages the atoms' charges, and gives any maximum of the density on a bond between two like atoms of a non-metal or metalloid to those atoms.", "Electrons between the atoms, as in an electride, count as an atom's unless the density has a maximum there."], "values": {"mean_charges_e": {"Y": 1.2, "Ru": -2.99}, "charges_of_unlike_sites_e": {"Y1": 1.32, "Y2": 1.25, "Y3": 1.08}, "mean_basin_volumes_Å3": {"Y": 20.7, "Ru": 39.4}}, "structure": {"cell": {"a": 15.845, "b": 6.387, "c": 7.27, "beta": 97.19}, "sites": [["Y", "4e", 0, 0.0765, 0.25], ["Y", "8f", 0.0935, 0.3904, 0.9115], ["Y", "8f", 0.2156, 0.0758, 0.3153], ["Ru", "8f", 0.1113, 0.2163, 0.5765]], "relaxed_in": "r²SCAN", "starting_structure": "a calculated one from the Materials Project"}, "ground_state": {"method": "r²SCAN", "program": "our DFT code", "energy_above_hull_meV_per_atom": 0, "magnetic_order": "none"}, "run_times": {"this_property": ["Our DFT code, r²SCAN single point with Bader charges (14 atoms, 240 k-points): 24 s on 16 vCPUs (AMD EPYC)."]}}